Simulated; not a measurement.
{"formula": "MoO2", "space_group": "P2_1/c", "property": "surface energy and work function", "of": {"face": "(1 1 -1)", "termination": "O, with O at 0.18 Å and Mo4O4 at 1.56 Å beneath it as cut"}, "method": {"name": "r²SCAN on a slab", "program": "dft", "known_error": "In our r²SCAN tests, work functions were 0.2 eV too low on average and up to 0.7 (37 faces of 16 crystals), and five elements' mean surface energies within 21% of measurement; compounds' are untested."}, "notes": ["The surface stress is rough: in our test on one face of a metal, it went from 0.8 to 1.9 N/m with the mesh and the thickness.", "The cut breaks 10.5 Mo–O (1.97 to 1.98 Å) bonds per nm², for the two new faces together.", "In r²SCAN+U (U = 2.7 eV on Mo) the crystal is a metal. Here it's relaxed and cut without the U, since our slabs can't be started from the orbitals that it fills with one. The slab's d or f electrons may still have settled in other orbitals than the crystal's, which isn't checked directly.", "The slab's atoms weren't shaken in DFT, so any distortion that orders the orbitals at the face may have been missed. In our tests with a U on six faces whose ions have a choice of orbitals, shaking lowered two surface energies, by 12 and 23%.", "The slab is bare and stoichiometric. A learned potential (PET-OMat) chose its cut and starting positions, from which r²SCAN relaxed it. A reconstruction may have been missed, and no other thickness was tried."], "values": {"surface_energy_J_per_m2": 1.62, "work_function_eV": 5.33, "tensile_surface_stress_averaged_over_directions_N_per_m": 0.3, "outer_atoms_move_out_from_slab_middle_A": {"O": -0.21}}, "measured": ["Measured on MoO2 (P21/c): work function 5.9 eV (photoemission spectroscopy)."], "structure": {"cell": {"a": 5.536, "b": 4.873, "c": 5.636, "beta": 120.22}, "sites": [["Mo", "4e", 0.2297, 0.008, 0.213], ["O", "4e", 0.1123, 0.7177, 0.3771], ["O", "4e", 0.39, 0.1969, 0.5922]], "relaxed_in": "r²SCAN", "starting_structure": "a calculated one from the Materials Project", "slab": {"atoms": 96, "thickness_A": 13.7, "surface_cell": {"a": 7.38, "b": 10.89, "gamma": 107.8}}}, "ground_state": {"method": "r²SCAN", "program": "dft", "energy_above_hull_meV_per_atom": 0, "magnetic_order": "none"}, "run_times": {"this_property": ["The learned potential PET-OMat, first guess at the structure, which DFT may not use (12 atoms): 7 s on 4 vCPUs (AMD EPYC).", "The learned potential PET-OMat, screening and relaxations of candidate slabs, 2 runs (at most 112 atoms): 4.0 min (1 face) and 4.7 min (13 faces) on 16 vCPUs.", "r²SCAN relaxation in a fixed cell, 2 runs (cell with vacuum): 11 min (36 atoms, 49 k-points, 10 steps) and 1.8 h (96 atoms, 20 k-points, 16 steps) on 16 vCPUs (AMD EPYC).", "r²SCAN single point, 4 runs: from 9 s (12 atoms, 1,400 k-points) to 12 min (96 atoms, 40 k-points, cell with vacuum) on 16 vCPUs (AMD EPYC), summing to 16 min.", "Together these used 39 vCPU-hours.", "These runs were for 2 cuts of its faces together."]}}